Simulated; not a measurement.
{"formula": "BaAgScSe2S", "space_group": "Cmcm", "property": "relaxed structure and formation energy", "method": {"name": "r²SCAN", "program": "dft", "known_error": "On compounds other than oxides and halides in our tests, it missed measured formation enthalpies by 0.06 eV per atom and volumes by 1.6% on average. Its competing phases and elements may have used any of our builds. Put on one zero, their energies agreed within 0.13 meV per atom in nine of ten, but about one magnetic run in fifty ended in another state."}, "notes": ["A learned potential took the relaxation's first steps, and DFT finished it. No distortion of lower symmetry was looked for, except any that an order of spins or orbitals brings, so the crystal may be unstable against one.", "The hull is built from a list of measured and predicted phases of these elements, in the same method. Most of those were relaxed by a learned potential and then loosely by DFT, which in a few left the potential's cell as it was.", "In our tests the cohesive energies of 22 transition metals missed by 0.4 eV per atom on average, and a compound carries its elements' errors in proportion.", "Our list of phases has no other structure of this formula, so none was compared.", "r²SCAN puts Cu's and Ag's filled d levels too high, so such a compound's gap is typically 0.6 to 1.1 eV too narrow, and can close."], "structure": {"cell": {"a": 4.128, "b": 13.906, "c": 10.249}, "sites": [["Ag", "4c", 0, 0.47, 0.25], ["Ba", "4c", 0, 0.7429, 0.25], ["Sc", "4a", 0, 0, 0], ["Se", "8f", 0, 0.3674, 0.0411], ["S", "4c", 0, 0.0711, 0.25]], "relaxed_in": "r²SCAN", "before_relaxation": {"source": "a calculated one from the Open Quantum Materials Database", "space_group": "Cmcm", "cell": {"a": 4.145, "b": 14.014, "c": 10.294}, "sites": [["Ag", "4c", 0, 0.4695, 0.25], ["Ba", "4c", 0, 0.7433, 0.25], ["Sc", "4a", 0, 0, 0], ["Se", "8f", 0, 0.3673, 0.0403], ["S", "4c", 0, 0.0714, 0.25]]}}, "values": {"formation_energy_eV_per_atom": -1.701, "energy_above_hull_meV_per_atom": 35, "cohesive_energy_eV_per_atom": 4.52, "band_gap_eV": 1.29, "gap_is_direct": false, "least_direct_gap_eV": 1.55, "density_g_per_cm3": 5.42, "volume_Å3_per_atom": 24.52, "magnetic_order": "none", "dimensions_of_bonding": 3, "is_polar": false, "nearest_neighbours_Å": {"Ag–S": 2.5, "Ag–Se": 2.57, "Sc–S": 2.75, "Ba–S": 3.16}, "neighbours": {"Ag": "2 S at 2.50 Å, 2 Se at 2.57 Å and 4 Sc at 3.32 Å [AgS₂Se₂ tetrahedron]", "Ba": "2 S at 3.16 Å and 6 Se (2 at 3.35 and 4 at 3.44 Å)", "Sc": "2 S at 2.75 Å, 4 Se at 2.80 Å and 4 Ag at 3.32 Å [ScS₂Se₄ octahedron, angles 84 to 96°]", "Se": "1 Ag at 2.57 Å, 2 Sc at 2.80 Å and 3 Ba (1 at 3.35 and 2 at 3.44 Å)", "S": "2 Ag at 2.50 Å, 2 Sc at 2.75 Å and 2 Ba at 3.16 Å"}, "shortest_distances_of_other_pairs_Å": {"Ag–Ba": 3.77}, "lowest_mixture_of_other_formulas": [{"formula": "BaAgScSe3", "space_group": "Pnma", "share_of_atoms": 0.5, "formation_energy_eV_per_atom": -1.684, "structure_is_from": "OQMD"}, {"formula": "BaSc2S4", "space_group": "Pnma", "share_of_atoms": 0.292, "formation_energy_eV_per_atom": -2.314, "structure_is_by_analogy": true}, {"formula": "BaAg2Se2", "space_group": "Pnma", "share_of_atoms": 0.208, "formation_energy_eV_per_atom": -1.051, "structure_is_by_analogy": true}], "energy_above_that_mixture_meV_per_atom": 35}, "notes_on_the_results": {"notes": ["Through its 2 Se and 2 S, Ag shares edges with 3 Ba and 4 Sc, and corners with 2 Ag (Ag–S–Ag 111°) and 4 Ba. Through its 6 Se and 2 S, Ba shares faces with 2 Ba, edges with 3 Ag, 4 Ba and 6 Sc, and corners with 4 Ag and 4 Sc. Through its 4 Se and 2 S, Sc shares edges with 4 Ag, 6 Ba and 2 Sc, and corners with 4 Ba and 2 Sc (Sc–S–Sc 138°).", "The formation energy is relative to fcc Ag, bcc Ba, hcp Sc (ferromagnetic in r²SCAN, unlike the real metal; the moments lower that metal by about 40 meV per Sc atom), trigonal Se and orthorhombic S₈.", "No moments survive from a start with parallel spins.", "The band gap is indirect, from Γ to the zone-boundary point k = (0, 1, 0). The least direct gap lies at Γ. Here k is in the reciprocal axes of the conventional cell."]}, "run_times": {"relaxation_and_ground_state": ["The learned potential PET-MAD, first guess at the structure, which DFT may not use (12 atoms): 13 s on 4 vCPUs (AMD EPYC).", "r²SCAN single point, 2 runs (12 atoms): 18 s (144 k-points) and 23 s (48 k-points, spin-polarised) on 4 vCPUs (AMD EPYC).", "r²SCAN relaxation (12 atoms, 48 k-points, 7 steps): 31 s on 4 vCPUs (AMD EPYC).", "r²SCAN single point with band energies, 2 runs (12 atoms, 48 k-points): 12 s (bands at 8 k-points) and 26 s (bands at 52 k-points) on 4 vCPUs (AMD EPYC).", "Together these used 8.2 vCPU-minutes."]}}